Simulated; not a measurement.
{"material": "amorphous Hf₇₈La₂₂ oxynitride with 44% N", "nominal_atomic_percent": {"Hf": 30.6, "La": 8.63, "N": 26.74, "O": 34.03}, "how_its_cells_were_made": "The learned potential PET-MAD-S 1.6 cooled 6 melts of about 100 atoms (starting temperature 4100 to 4500 K) at 91 to 99 K/ps, with its pressure corrected to DFT's, to 45% of their starting temperature, and then to 300 K in a few ps. VASP, in r²SCAN+rVV10 without spin, then relaxed each glass's atoms and volume at 0 K. Springs kept the hot anions from pairing. So fast a quench leaves more disorder than a real glass has, and the composition may really crystallise or unmix.", "cell": "Number 1 of 6. One cell's values scatter about the glass's.", "atoms_in_the_cell": {"Hf": 31, "La": 9, "N": 27, "O": 35}, "structure": {"method": "A learned potential's quench, last relaxed in r²SCAN+rVV10 by our DFT code.", "cubic_cell_side_angstrom": 11.299, "positions_angstrom": {"Hf": [[1.26, 5.84, 2.74], [8.13, 8.23, 7.09], [11.29, 4.26, 5.66], [5.74, 5.66, 6.13], [7.71, 10.66, 9.68], [1.87, 8.18, 9.42], [1.88, 10.83, 4.63], [3.64, 7.69, 6.66], [8.96, 4.98, 7.57], [2.82, 2.29, 7.43], [7.16, 2.15, 1.76], [1.61, 9.34, 1.48], [1.32, 0.76, 10.17], [9.45, 7.5, 1.4], [2.57, 10.63, 7.8], [10.76, 10.66, 7.7], [2.99, 4.88, 5.16], [9.69, 4.59, 2.13], [9.69, 7.69, 9.63], [9.5, 10.16, 4.17], [10.63, 2.44, 8.12], [8.75, 6.64, 4.29], [9.79, 10.48, 0.9], [6.76, 2.62, 8.14], [3.92, 8.32, 3.55], [6.06, 2.62, 5.19], [9.06, 2.08, 10.51], [9.02, 1.71, 4.67], [5.58, 8.48, 9.08], [4.03, 5.18, 9.16], [3.71, 7.27, 0.39]], "La": [[0.38, 1.94, 2.01], [4.5, 1.86, 10.61], [3.64, 2.09, 2.83], [5.98, 10.67, 5.64], [6.38, 10.0, 1.7], [0.17, 7.83, 5.79], [5.66, 5.4, 2.81], [0.63, 4.84, 10.2], [7.28, 5.24, 10.66]], "N": [[8.97, 9.28, 10.75], [2.81, 8.95, 11.21], [3.18, 0.73, 9.15], [4.17, 6.77, 4.79], [8.23, 6.63, 8.52], [3.77, 8.99, 8.36], [8.54, 3.42, 9.01], [0.89, 1.19, 7.97], [0.98, 10.1, 9.21], [8.32, 0.58, 0.51], [4.96, 4.2, 4.74], [9.69, 5.8, 5.81], [11.01, 4.43, 7.88], [9.48, 6.21, 11.18], [7.07, 9.73, 7.99], [7.51, 2.8, 3.64], [1.16, 5.84, 4.78], [10.42, 6.44, 2.89], [2.38, 7.44, 2.17], [2.63, 6.18, 10.33], [1.73, 1.26, 3.63], [5.35, 6.73, 10.2], [11.05, 2.29, 10.34], [1.86, 3.44, 6.04], [8.78, 8.47, 5.1], [3.9, 5.58, 7.18], [9.95, 8.77, 7.77]], "O": [[1.78, 7.56, 7.4], [5.65, 3.86, 9.43], [7.09, 4.28, 6.77], [2.79, 4.47, 3.01], [4.94, 2.41, 7.14], [6.87, 6.26, 4.61], [0.23, 9.67, 3.92], [10.33, 3.47, 3.71], [0.27, 4.46, 1.4], [5.94, 3.62, 1.13], [5.14, 7.64, 1.9], [6.07, 9.8, 10.57], [0.45, 11.11, 0.69], [6.76, 1.23, 9.58], [5.06, 1.16, 4.42], [5.83, 7.59, 7.04], [9.91, 0.66, 3.01], [0.24, 7.09, 9.58], [9.88, 0.01, 5.82], [8.0, 5.97, 2.22], [2.45, 1.69, 0.49], [3.04, 0.52, 6.23], [5.57, 9.46, 3.78], [11.07, 8.62, 1.11], [0.96, 10.14, 6.42], [3.25, 9.25, 5.37], [7.41, 1.6, 6.38], [8.66, 3.36, 0.8], [2.84, 10.09, 2.91], [8.73, 9.35, 2.28], [2.85, 3.53, 9.16], [9.89, 2.74, 6.2], [5.56, 0.92, 1.5], [9.39, 0.56, 8.87], [7.75, 11.26, 4.21]]}}, "density": {"method": "The volume that VASP's r²SCAN+rVV10 gave after the learned potential's quench.", "known_error": "It was 4% from the measured density (root mean square) in 45 oxide glasses and dense films.", "g_per_cm3": 8.89}, "thermal_conductivity": {"method": "Calculated by the harmonic theory of Allen and Feldman, in r²SCAN+rVV10 without spin, by our plane-wave PAW DFT code. That relaxed the cell's atoms again at its volume, to 0.003 eV/Å, and found its force constants by perturbation theory, at 500 eV and Γ. They were interpolated to 4×4×4 wavevectors, with the long-ranged forces of the Born charges. A mode's diffusivity sums its couplings to the others by the heat flux, and we gave that sum's delta function a Gaussian's standard deviation of 0.98 meV, which is four spacings of the lower half of the modes. The modes have Bose–Einstein statistics, and the structure is frozen at every temperature. Anharmonicity, the long free paths of sound waves, any electrons' heat and a film's interfaces are left out.", "known_error": "It usually reads low, and it failed its check on films. For about 55 bulk oxide glasses at room temperature, it gave a median 0.8 of the measured value, and 0.65 to 1.1 for eight in ten. About a quarter of those were measured as diffusivities, which we multiplied by our own heat capacities. For 19 oxide and nitride films the median was 0.8 too, but that range was 0.5 to 1.6, and it predicted the changes between one laboratory's films no better than assuming none. In–Zn and In–Ga–Zn oxides read 0.45 to 0.75, and no oxide of Hf or Zr could be checked. Other temperatures are nearly unchecked, and the cold values can be much lower still, as Si₃N₄'s was at 100 K.", "at_300_k_w_per_m_k": 0.739, "along_x_y_and_z_at_300_k_w_per_m_k": [0.747, 0.726, 0.743], "by_temperature_w_per_m_k": {"100 K": 0.393, "150 K": 0.52, "200 K": 0.618, "250 K": 0.688, "300 K": 0.739, "400 K": 0.802, "500 K": 0.837, "600 K": 0.858}}, "dielectric_response": {"method": "Perturbation theory in r²SCAN+rVV10 by our DFT code, on a shifted 2×2×2 mesh, with the ions' part from the harmonic modes at Γ. One soft mode can dominate that part in a cell.", "known_error": "These weren't themselves checked against measurements. In 356 oxide cells both constants were a median 2% above those of a method in VASP, whose static constant erred by about 25% against measured oxides. That one was 1.6 to 1.8 times too high for five of nine films with much La or Zr, and only 0.4 to 0.6 of the four highest measured constants, those of Nb₂O₅, SrTa₂O₆, LaLuO₃ and a bismuth borate.", "electronic_dielectric_constant": 5.56, "static_dielectric_constant": 27.0, "mean_born_charges_e": {"Hf": 4.67, "La": 4.32, "N": -3.27, "O": -2.73}}, "run_times": ["r²SCAN+rVV10 relaxation, perturbation theory with a field and Allen–Feldman sums in our DFT code (102 atoms): 1,111 s on 16 vCPUs (AMD EPYC)."]}